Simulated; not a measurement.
{"formula": "CeThIr2P2", "space_group": "P-3m1", "property": "magnetic ground state among collinear orders", "method": {"name": "r²SCAN", "program": "dft", "known_error": "On compounds of Ce, Yb and the actinides in our tests, it told rightly whether a magnet has a net moment or is an antiferromagnet in 29 of 41, and gave moments to 30 of 43 that have no magnetic order. Its competing phases and elements may have used any of our builds. Put on one zero, their energies agreed within 0.13 meV per atom in nine of ten, but about one magnetic run in fifty ended in another state."}, "notes": ["The moments are spins alone, and a site's is that within a sphere whose radius is about 0.4 of its atom's shortest bond.", "The values with spin–orbit coupling rest on a further run, with no atom moved and the spins started along c. All the others leave it out.", "r²SCAN leaves the 4f electron of trivalent Ce at the Fermi level, which can make an insulator a metal. A partly filled 4f shell has several states in r²SCAN, and a calculation can end in one that is up to 0.1 eV per atom above the lowest.", "The moment on Ce is the spin alone, without the orbital moment, which opposes the spin and is usually larger."], "caution": "Some of these results are doubtful; see the notes after them.", "values": {"magnetic_order": "antiferromagnetic", "kind_of_order_is_decided_in_this_method": true, "net_moment_μB_per_formula_unit": 0.0, "site_moments_μB": {"Ce": [0.53, -0.53]}, "with_spin_orbit": {"sizes_of_spin_moments_μB": {"Ce": 0.44}}, "without_it_on_the_same_k_points": {"sizes_of_spin_moments_μB": {"Ce": 0.53}}, "list_of_orders": [{"order": "spins opposed in 2/3 of the Ce–Ce pairs at 4.12 Å and none at 8.01 Å", "energy_meV_per_magnetic_atom": -9.1}, {"order": "the ground state's order (spins opposed in 2/3 of the Ce–Ce pairs at 4.12 Å and all at 8.01 Å)", "energy_meV_per_magnetic_atom": -8.9}, {"order": "no moments", "energy_meV_per_magnetic_atom": -0.7}, {"order": "parallel spins (0.4 μB on Ce)", "energy_meV_per_magnetic_atom": 0}]}, "structure": {"cell": {"a": 4.121, "c": 8.026}, "sites": [["Ce", "1a", 0, 0, 0], ["Th", "1b", 0, 0, 0.5], ["Ir", "2d", "1/3", "2/3", 0.2627], ["P", "2d", "1/3", "2/3", 0.769]], "relaxed_in": "r²SCAN", "starting_structure": "a calculated one from the Alexandria database"}, "ground_state": {"method": "r²SCAN", "program": "dft", "energy_above_hull_meV_per_atom": 0}, "notes_on_the_results": {"notes": ["By their coarse meshes of k-points, the list's energies can be several meV off.", "Spins are opposed in 2/3 of the Ce–Ce pairs at 4.12 Å. The spins form alternating (011) layers, 3.3 Å apart. DFT often gives a metal weak moments that the real one lacks, so this one's may not be real.", "This is the lowest state found from five collinear starts. The list's distances and energies, per Ce, are from rougher runs with fewer k-points, on the structure relaxed from parallel spins. With the two compared states relaxed and with the full k-points, this state lies 8.7 meV per Ce below parallel spins. The order that is lowest in the list has no final run to set against this one, so the pattern of the opposed spins is in doubt. The list leaves out further states, from +0.9 up."]}}